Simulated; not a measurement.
{"formula": "RbCrSnS4", "space_group": "Pm", "property": "refractive index and optical absorption", "method": {"name": "r²SCAN+rVV10 by independent particles, moved to HSE06's gap, without excitons, local fields, phonons or spin–orbit coupling", "program": "dft", "known_error": "We have no test on magnets, and in our tests on 54 other crystals with direct gaps over 1.2 eV, it missed the refractive index measured below the gap by 3% on average."}, "notes": ["In a magnet one shift for all transitions is crude, and those within an ion's own shell, which colour many such crystals, are missing.", "HSE06 can open a false gap in a magnetic chalcogenide, pnictide or intermetallic compound of V, Cr, Fe, Co or Ni that is really a metal, or make a real gap far too wide: in one of our tests three times the measured one.", "The onsets share the error of HSE06's gap. In our tests on 44 magnetic insulators of 3d metals, HSE06 missed the measured gap, mostly an edge of absorption, by 0.7 eV on average, and was usually too wide.", "The remaining notes are on the crystal's structure and ground state.", "Without a U, the gap in r²SCAN+rVV10 of a compound with moments on an open d shell can be several times too narrow.", "r²SCAN+rVV10 can choose the wrong magnetic order, or give one to a crystal that really has none."], "structure": {"cell": {"a": 6.194, "b": 3.654, "c": 8.118, "beta": 105.44}, "sites": [["Rb", "1a", 0, 0, 0], ["Cr", "1a", 0.1372, 0, 0.5061], ["Sn", "1b", 0.6375, 0.5, 0.5032], ["S", "1a", 0.521, 0, 0.6849], ["S", "1a", 0.754, 0, 0.3231], ["S", "1b", 0.0449, 0.5, 0.6749], ["S", "1b", 0.2303, 0.5, 0.3363]], "relaxed_in": "r²SCAN+rVV10", "starting_structure": "a calculated one, made by putting other elements into a structure from the Materials Project or the Crystallography Open Database and relaxing it with the learned potential PET-OMat"}, "values": {"refractive_index_at_long_wavelengths": 2.4, "electronic_permittivity": 5.77, "refractive_index_at_589_nm": 2.61, "refractive_index_at_589_nm_by_polarisation": {"perpendicular to the ab plane": 2.34, "along b": 2.72, "along a": 2.75}, "birefringence_at_long_wavelengths": 0.27, "birefringence_at_589_nm": 0.408, "abbe_number": null, "onset_of_direct_absorption_at_1_per_μm_eV": 2.59, "onset_above_band_gap_eV": 0.56, "onset_of_direct_absorption_at_10_per_μm_eV": 3.18, "direct_absorption_at_589_nm_per_μm": 0, "efficiency_of_an_ideal_solar_cell_0.5_μm_thick_by_direct_absorption_percent": 8.7}, "ground_state": {"method": "r²SCAN+rVV10", "program": "dft", "energy_above_hull_meV_per_atom": 0, "magnetic_order": "antiferromagnetic"}, "notes_on_the_results": {"notes": ["Every transition is moved up by 0.59 eV, which makes the least direct gap 2.35 eV, as in HSE06. The band gap in HSE06 is 2.03 eV, and without phonons nothing is absorbed between the two.", "The transition across r²SCAN+rVV10's least direct gap is forbidden or nearly so: its Kane energy 2|p|²/m is under 0.01 eV. The first transition at that point whose mean Kane energy is 1 eV or more lies 1.69 eV higher.", "Some polarisation reaches 1 per μm at 2.57 eV, and at 2.98 eV all of them do, a spread of 0.41 eV. The first polarisation lies along a and the last nearly perpendicular to the ab plane, 89° apart.", "Up to 9 eV, the mean ε₂, smoothed by 0.1 eV, has peaks of 6.4 at 3.7 eV, 6.2 at 4.8 eV and 7.4 at 6.4 eV.", "The mean index rises by 0.2659 from 656 to 486 nm, for an Abbe number of 6.1, which doesn't count, since the crystal absorbs at or near those wavelengths.", "Sunlight (AM1.5G) offers 13.9 mA/cm² above the band gap of 2.03 eV, of which a film 500 nm thick on a mirror, with no reflection at its front, absorbs 5.5 by direct transitions. With only the radiative loss of a perfect absorber with that gap, a film's efficiency would be 8.7%. With so indirect a gap a real film also absorbs with a phonon's help, as silicon does, and could be far more efficient."]}, "run_times": {"this_property": ["HSE06 single point with band energies (28 atoms, 18 k-points, bands at 7 k-points, spin-polarised): 57 s on 32 vCPUs (AMD EPYC).", "r²SCAN+rVV10 single point with independent-particle optics (28 atoms, 60 k-points, 30-point k-mesh for the optics, 270 bands, k·p interpolation between the k-points, spin-polarised): 5.8 min on 16 vCPUs (Intel Xeon).", "r²SCAN+rVV10 single point with independent-particle optics (28 atoms, 60 k-points, 1 k-point for the optics, 69 empty bands, spin-polarised): 83 s on 16 vCPUs (AMD EPYC).", "Together these used 2.4 vCPU-hours."]}}